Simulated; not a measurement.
{"formula": "Ca2GeS4", "space_group": "Ama2", "property": "orbital make-up of the electronic states", "method": {"name": "r²SCAN, with Löwdin's projections of the states", "program": "our DFT code", "known_error": "In our tests on 61 crystals, our DFT code and VASP agreed within 0.05 eV on a centre and 1 point on a share nine times in ten, but another choice of orbitals often changes a share by 10 to 60% of itself, and typically moves a centre by 0.1 eV, or by 0.3 for an early metal's d and 0.7 for a metal's p."}, "notes": ["Our DFT code projects the states on free atoms' orbitals, made orthogonal by Löwdin's method, and our own script averages over energy, so counts and shares are approximate.", "A shell's centre is the mean energy of the middle 80% of its filled states, over all its element's atoms, and its marks are the means around their 10% and 90% points. Its count includes its share of the bonds, so a formally empty shell has one too.", "Energies are from the valence-band top, and states are counted down to −17 eV. A shell may have gaps between its marks, so its centre is a mean and needn't be a level. Weight in a distant band can pull a mark far out, and the centre too.", "The shares of the highest filled and the lowest empty state are means over any states that are degenerate with them. Those within 0.3 eV can differ, since a flatter band nearby can outweigh that state.", "The rest of the states lies in shells that aren't named, such as most elements' outer s, or in no orbital, as between the atoms. Most metals' empty p shells aren't projected on, so their neighbours' counts and shares take in part of that weight.", "The empty d shell of Ca is projected on for the shares, and not for the counts.", "The d shell of Ca is wide enough to take in part of the neighbours' states, so its weight in the filled states can be too high.", "The remaining notes are on the crystal's structure and ground state.", "The gap in r²SCAN is typically 20 to 30% too narrow, by our tests."], "caution": "The crystal's structure or ground state is in some doubt; see the notes after the results.", "structure": {"cell": {"a": 9.551, "b": 9.92, "c": 6.875}, "sites": [["Ca", "4a", 0, 0, 0], ["Ca", "4b", 0.25, 0.1893, 0.4501], ["Ge", "4b", 0.25, 0.2717, 0.9642], ["S", "4b", 0.25, 0.0736, 0.809], ["S", "4b", 0.25, 0.4321, 0.7389], ["S", "8c", 0.0621, 0.2716, 0.152]], "relaxed_in": "r²SCAN", "starting_structure": "a calculated one from the Open Quantum Materials Database"}, "values": {"filled_shells": {"Ge 4s": {"electrons_per_atom": 1.2, "centre_eV": -9.64, "lower_mark_eV": -13.5, "upper_mark_eV": -6.3}, "Ge 4p": {"electrons_per_atom": 2.2, "centre_eV": null, "lower_mark_eV": null, "upper_mark_eV": -2.3}, "S 3p": {"electrons_per_atom": 5.0, "centre_eV": -1.74, "lower_mark_eV": -4.2, "upper_mark_eV": -0.4}}, "shares_within_0.3_eV_of_the_valence_band_top_percent": {"S 3p": 91, "Ca 3d": 7, "Ge 4p": 1, "the rest": 2}, "shares_within_0.3_eV_of_the_conduction_band_bottom_percent": {"S 3p": 34, "Ge 4s": 34, "Ca 3d": 23, "the rest": 8}, "shares_of_the_highest_filled_state_percent": {"S 3p": 91, "Ca 3d": 8, "the rest": 1}, "shares_of_the_lowest_empty_state_percent": {"Ge 4s": 37, "S 3p": 32, "Ca 3d": 24, "the rest": 7}}, "ground_state": {"method": "r²SCAN", "program": "our DFT code", "energy_above_hull_meV_per_atom": 40, "magnetic_order": "none"}, "notes_on_the_results": {"notes": ["Part of Ge 4p lies far down, among the s bands, which pull its lower mark down to −11.9 eV, and can pull its centre too, which comes out at −6.09 eV, so neither is given as a value.", "The remaining notes are on the crystal's structure and ground state.", "The crystal lies 40 meV per atom above another structure of this formula, one from the Materials Project in space group Pnma."]}, "run_times": {"this_property": ["Our DFT code, r²SCAN single point with density of states, 2 runs (14 atoms, 75 k-points, 600-point k-mesh for the density of states): 34 to 38 s each on 16 vCPUs (AMD EPYC).", "Of these, the runs added for the analysis of the shells (methods run: r²SCAN) used 10 vCPU-minutes.", "Of these, the runs added for the analysis of the band edges (methods run: r²SCAN) used 9.1 vCPU-minutes.", "A calculation may also rest on runs that weren't added for it."]}}